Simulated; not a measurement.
{"film": "Ir", "face": "Ir(111)", "precursor": "Ir(CH2CHCH2)3", "co_reactants": ["CH3CH(CH3)OH"], "about": "A calculated cycle of thermal atomic layer deposition (ALD), in growth on one face of the film itself, so it says nothing of nucleation on another material. Its values are calculated, and use a measurement only where they say so. The precursor and the process may never have been tried, and volatility wasn't calculated. * marks an adsorbed species, (g) a gas and (s) a solid. Formulas show which atoms are joined, and no multiple bonds.", "caveat": "In rev-vdW-DF2's tests of this slab with Cl, CO and an adatom, a finer k-mesh than the energies' moved an energy of adsorption by up to 0.02 eV (1.0%), a wider cell (where the site was the same) by 0.05 eV (2.3%), and more held layers by 0.06 eV (2.9%), where the percentages are of those energies' mean size.", "series": ["Thermal ALD on Ir(111) with CH3CH(CH3)OH, in which the metal's precursor changes", "Thermal ALD on Ir(111) from Ir(CH2CHCH2)3, in which the co-reactant changes", "Thermal ALD from Ir(CH2CHCH2)3 and CH3CH(CH3)OH, in which the film or its face changes"], "conditions": "Ir(CH2CHCH2)3 at 10 Pa for 2 s, then CH3CH(CH3)OH at 100 Pa for 10 s, each followed by 5 s in vacuum.", "method": {"slab": "The slab was cut from the crystal at rev-vdW-DF2's lattice (a = 3.859 Å), and is 11.1 Å thick, with its lowest 67% of atoms held.", "dft": "Plane-wave PAW DFT in our DFT code. Each adsorbed fragment and each step was calculated alone on a slab about 11 to 14 Å wide. Learned potentials proposed poses and paths, and rev-vdW-DF2 gave the structures and the adsorbates' harmonic vibrations. r²SCAN+rVV10, optB88-vdW and RPBE are single points on those. optB88-vdW is close kin to rev-vdW-DF2, so their agreement shows little. RPBE has no dispersion, and can leave a molecule unbound on those structures, which acts as a false barrier to its landing, so its kinetics means little for bulky precursors.", "network": "The steps were listed by rule: the loss of each ligand, the scissions of small fragments, chosen transfers of H and of ligands, and the ways to volatile products. A step outside that list may be faster. A metal complex or silane that any of our cycles doses is taken only in the pose in which it lands, even where a step makes it on the face. Some have a form that is lower by 0.2 to about 2 eV, so such a step can be far too slow. A larger ligand breaks down only by the one or two routes that a rough search with the learned potential PET-MAD found easiest, and takes H in one order. That choice matters: for one Ru precursor, adding other cycles' carbon fragments cut the growth 7 to 600 times, and the precursor's own deposition thousands of times.", "rates": "Harmonic transition-state theory, on the adsorbates' own modes less a saddle's lowest, with those under 50 cm⁻¹ raised to that, and ideal gases with their full entropy. There's no tunnelling, and equivalent paths count once. Diffusion and a molecule's landing in its adsorbed state are assumed to have no barrier. An atom joins or leaves a solid, with no barrier, as a bare adatom. On a flat face a lone one usually lies well above the solid, so the last ligand may leave more easily at a real step or island. A metal atom can also do so with one of the face's O, as at a kink, and in a further run with one halogen. Either can give etching, which may or may not be real. Where DFT's layers of a compound film's own elements, or of Al or Zn, gather into islands, atoms also pass straight between those and the solids, which can speed etching as well as growth, though a step's values are a lone adatom's. Other atoms first have to leave theirs.", "simulation": "Our own mean-field rate equations, with 15 sites a nm² and nothing fitted to measurements, ran from the clean face for up to 100 cycles. Residues can go on building up for thousands, so even a growth that isn't marked as still changing may later fall, or stop. By-products never return, one with a metal, Si or B but no C or H leaves no faster than its vapour pressure in that functional allows (where it isn't also a reactant, and the calculated solids and 100 Pa of O2 can make it up; RPBE's is often many powers of ten above the others', and can give false etching), and the face keeps its structure. In a cycle, residues stay on top and block the face, and a solid that their chemical potentials favour is only noted. The precursor was also run by itself, on the steps that all its cycles on this face share, and once more with its metal's carbides, nitrides, oxides and phosphides free to grow and one atomic layer of the film within reach. Any carbon of its own can also become graphite, with no barrier, in a third such run, and in no other. In those three its own O, and its N except on a nitride, are crowded as its other fragments are. No other solid has a surface of its own, so the model can miss the growth of an oxide that ends a real window. The cycles ended sooner only where they repeated exactly, or were very slow to integrate. Any others are marked as still changing if their deposit varied by over 5% plus 0.005 atoms a nm² in the last 30, unless they swing. A swing's mean can depend on the time steps. Bare foreign adatoms that are under 1e-20 a site name no solid, unless the face also holds islands of them, or bare carbon chains.", "crowding": "A fragment's binding weakens as in DFT's layers of it, or of one with the same two or more atoms other than H, and steeply beyond the densest, which a small cell can make too sharp for a large ligand. Any other, and NH3, is raised by the layer's spreading pressure times its van der Waals footprint, and if it's volatile by at most its binding. Any attraction in DFT's layers is left out, unless single atoms gather into islands. A gas with a calculated vapour pressure counts as volatile above 1e-4 Pa, a sharp switch that can itself start or stop the growth. Only this cycle's own layers lend their curves, so another cycle on this face may crowd the same fragment differently. A molecule that may lie on top of the layer takes almost no room, so one that evaporates slowly can pile up past a layer. A metal complex's saddle is raised as its reactants are, and any other by the mean of its two sides. There are no hydrogen bonds between unlike species, so NH3 and H2O are hindered too much. In 5678 of our rev-vdW-DF2 calculations of a fragment or a saddle in a layer of another, made after this rule was chosen, the mean rise was 0.52 eV, and 0.80 eV by this rule, whose mean error was 0.50 eV (77% of the rises' mean size). 40% of those layers were of O, CO, Cl or F, and 75% on pure metals. A full layer can jam, since a step's products need their whole size in it, which can give a false lack of growth. Growth can be very sensitive to those sizes: making one residue 7% smaller cut one cycle's a hundredfold, and giving fragments that differ only in H their own sizes, in place of one, moved some onsets by over 200 K, in several functionals alike. The model also assumes that H crowds only H, that bare metal atoms crowd only each other, that a co-reactant's own O, N, halogen, Si, B, Al or Zn species crowd only each other (but for O beside a halide or oxide precursor), and that all the rest crowd each other. In DFT's layers those groups do crowd each other. The assumption stands in for a real layer's defects and for reactions on top of it, so the groups' amounts can add up to more than a real face holds. One further run has a single group. Where a layer was calculated in two cells, and its lone fragment binds more strongly in the wider one than in the narrower, that gain is left out, as is any smaller repulsion."}, "checks_against_measurements": ["This model missed our pass mark against published processes (70% of each outcome right, and temperatures within 50 K, better than guessing their median and 75% in order). So did an earlier version, whose cases guided its changes. It ran at its own doses, on flat faces, and is fitted to no case, but wasn't built blind to any. Growth counted, self-limited or not, at any temperature that the paper tried, unless one foreign solid stayed favoured. The figures are rev-vdW-DF2's. Its new cases are too few for a pass. Of 6 processes that grew the metal, it grew it in 3, but all of those are just old cases with one more dose. In 6 that grew an oxide or a nitride, it grew no metal, but nothing else either. For 7 precursors, its temperatures of decomposition were a mean 219 K from the published ones (42% of the absolute temperature; +162 K with its sign), or 120 K (23%; +40 K) if their carbon can become graphite, against 85 K for guessing their median. Many of the published ones are only upper bounds, and one is disputed. On the old cases, which are no test of the changes, it grew the metal in 19 of the 24 that did (RPBE in 4, and rev-vdW-DF2 in 2 if every adsorbate crowds every other), and wrongly in 3 of the 11 that didn't. It was off by 78 K (16%; +58 K) in 18 lowest reported temperatures of growth, against 47 K for guessing, and by 267 K (50%; +255 K) in 8 of decomposition, or 126 K (24%; +37 K) with graphite, against 86 K. Temperatures outside 50 to 650 °C count as those ends, and without graphite 9 of the 15 precursors didn't decompose below 650 °C. Most of the processes that grew the metal burn the ligands of Ru, Rh or Ir, and none confirms the model's growth from a chloride, or of a silicide or an aluminide.", "Against the tabulated enthalpies of 26 whole reactions of 12 precursors (halides, carbonyls and RuO₄), for each molecule of precursor, the mean absolute error was 1.57 eV (47% of the mean size) in rev-vdW-DF2, 1.59 (47%) in r²SCAN+rVV10, 1.94 (57%) in optB88-vdW and 1.76 (52%) in RPBE. Every one was too far uphill in every method, so the methods' spread doesn't show this error. VASP repeated three of them in all but RPBE, and was a further 0.05 to 0.36 eV uphill (2% to 13% of the error). In rev-vdW-DF2, 93 differences between them of over 0.3 eV (5.1 on average) were 15% off, and 95% had the right sign. So rev-vdW-DF2 missed our pass mark (0.5 eV and 15%). For 3 that burn two precursors' ligands, the mean absolute error was 5.53 eV (8.9% of the mean size) in rev-vdW-DF2, 4.46 (7.1%) in r²SCAN+rVV10, 5.67 (9.1%) in optB88-vdW and 4.88 (7.8%) in RPBE. So rev-vdW-DF2 missed our pass mark (the same).", "Against 15 barriers of small molecules on Ru, Rh, Ir and NiAl, derived from measurements (three are those of functionals that match molecular beams, one of them RPBE), the mean absolute error was 0.41 eV (46% of the mean size) in rev-vdW-DF2, 0.50 (55%) in r²SCAN+rVV10, 0.35 (39%) in optB88-vdW and 0.16 (18%) in RPBE. On average rev-vdW-DF2 put the 7 from the gas 0.56 eV (77%) too low, the 5 splittings on the surface 0.29 eV (31%) too low and the 3 recombinations 0.28 eV (22%) too high. In rev-vdW-DF2, 29 differences between them of over 0.2 eV (0.87 on average) were 58% off, and 86% had the right sign. So rev-vdW-DF2 missed our pass mark (0.2 eV and 25%, with differences under 50% off and 85% right in sign). RPBE met it. Trends between faces are barely tested. No measured case had a halogen, a precursor or a large ligand, or was on Mo or a silicide.", "Against 9 binding energies of H, O and small molecules on Ru, Rh and Ir, derived from measurements, the mean absolute error was 0.33 eV (29% of the mean size) in rev-vdW-DF2, 0.49 (43%) in r²SCAN+rVV10, 0.33 (29%) in optB88-vdW and 0.29 (25%) in RPBE. In rev-vdW-DF2, all of them were too strong. RPBE's error is mostly that of NH₃ and two alkanes, which it binds too weakly or not at all. In rev-vdW-DF2, 7 differences between them of over 0.2 eV (0.61 on average) were 25% off, and 100% had the right sign. So rev-vdW-DF2 missed our pass mark (0.2 eV and 25%, with differences under 50% off and 85% right in sign). Trends between faces are barely tested. No measured case had a halogen, a precursor or a large ligand, or was on Mo or a compound."], "this_network": {"fragments": 65, "steps": {"with a saddle": 94, "with an estimated top": 4}, "layers": 11}, "how_steps_are_given": "Each functional's list is the reaction energy and the barrier (electronic, in eV), and log10 of the rate constant per second at 200, 300 and 400 °C. All are for the bare face, and count from reactants that lie apart, so crowding changes them. A rate is the constant times each reactant's coverage, and a landing's is for one site at its dose's pressure. The bonds and the prefactor are rev-vdW-DF2's, and the prefactor goes with the electronic barrier at 300 °C. The lists of fastest steps rank only scissions, chosen transfers and desorption, and not additions or most other reverse steps, which may be faster.", "cycle": {"simulation": "rev-vdW-DF2's at 375 °C", "outcome": "unlimited growth, with solid C favoured", "its last cycle's balance for each Ir atom, to two figures, without traces but with side reactions, which an endless supply of gas can make huge": "Ir(CH2CHCH2)3(g) + 0.35 CH3CH(CH3)OH(g) → Ir(s) + 0.11 CH3C(CH2)OH(g) + 0.25 CH3C(CH3)O(g) + 4.5 C2H2(g) + 3.4 H2(g)", "route": "One closed route along that cycle's net flows, for one unit of Ir. Others run beside it, so its net reaction needn't be the balance. On balance this route takes up no CH3CH(CH3)OH.", "net": {"reaction": "Ir(CH2CHCH2)3(g) → Ir(s) + 9/2 C2H2(g) + 3 H2(g)", "electronic energy, and free energy at 200, 300 and 400 °C with each gas at 1 bar, in eV": {"rev-vdW-DF2": [9.51, 3.91, 2.95, 1.97], "r²SCAN+rVV10": [10.27, 4.67, 3.71, 2.73], "optB88-vdW": [9.25, 3.65, 2.68, 1.71], "RPBE": [8.66, 3.06, 2.1, 1.12]}, "agreement": "The functionals agree on the sign at 300 °C, where they differ by up to 1.61 eV, or 56% of its mean size.", "by_other_methods": {"about": "Enthalpy at 298 K, partly from measurement. The gases and the solid's free atoms are in each method, in Gaussians, with rev-vdW-DF2's vibrations. The atoms condense by their elements' measured enthalpies of sublimation (CRC Handbook, 2000), and a compound forms from its elements in rev-vdW-DF2. It has no spin–orbit coupling, whose lowering of a heavy atom would put deposition further downhill. No rate or simulation uses it. Against the tabulated enthalpies of 12 reductions of gaseous halides and oxides by H₂, the mean absolute error was 0.46 eV (20% of the mean size) in ωB97M-V, 0.55 (23%) in ωB97M(2) and 0.35 (15%) in CCSD(T). So ωB97M-V missed our pass mark (0.5 eV and 15%). On the 26 reactions by which the slabs' methods were checked, the mean absolute error was 0.72 eV (21% of the mean size) in ωB97M-V, 0.85 (25%) in ωB97M(2) and 0.32 (9.4%) in CCSD(T). On the 3 that burn ligands, the mean absolute error was 1.68 eV (2.7% of the mean size) in ωB97M-V, 1.68 (2.7%) in ωB97M(2) and 0.32 (2.1%) in CCSD(T) (on the 1 that gave a value). No scored case had Rh or Ir.", "enthalpy_at_25_°C_eV": {"CCSD(T)": 8.36, "ωB97M-V": 8.51, "ωB97M(2)": 9.17}}}, "doses": [{"dose": "Ir(CH2CHCH2)3", "sum": "Ir(CH2CHCH2)3(g) + C* → Ir(s) + 7/2 C2H2(g) + CHCHC* + 3 H2(g)", "steps": [{"step": "Ir(CH2CHCH2)3(g) → Ir(CH2CHCH2)3*", "rev-vdW-DF2": [-1.47, 0.0, 3.7, 3.6, 3.6], "r²SCAN+rVV10": [-1.8, 0.0, 3.7, 3.6, 3.6], "optB88-vdW": [-1.54, 0.0, 3.7, 3.6, 3.6], "RPBE": [0.05, 0.05, -2.1, -1.9, -1.8]}, {"step": "Ir(CH2CHCH2)3* → Ir(CH2CHCH2)2* + CH2CHCH2*", "note": "Its top isn't a converged saddle, but is held where a learned potential's was.", "rev-vdW-DF2": [-3.04, 0.26, 10.5, 10.9, 11.2], "r²SCAN+rVV10": [-3.44, 0.1, 12.3, 12.3, 12.4], "optB88-vdW": [-2.91, 0.38, 9.3, 9.9, 10.3], "RPBE": [-2.09, 1.09, 1.7, 3.6, 5.0], "log10_prefactor": 13.2}, {"step": "Ir(CH2CHCH2)2* → Ir(CH2CHCH2)(CH2CCH2)* + H*", "rev-vdW-DF2": [-0.28, 0.5, 9.0, 9.8, 10.3], "r²SCAN+rVV10": [-0.35, 0.5, 9.0, 9.8, 10.3], "optB88-vdW": [-0.23, 0.6, 8.0, 8.9, 9.6], "RPBE": [-0.27, 0.43, 9.8, 10.4, 10.9], "bonds_at_the_saddle": "C–H 1.50 Å", "log10_prefactor": 14.2}, {"step": "Ir(CH2CHCH2)(CH2CCH2)* → Ir(CH2CHCH2)* + CH2CCH2*", "rev-vdW-DF2": [0.07, 0.35, 9.9, 10.6, 11.0], "r²SCAN+rVV10": [0.05, 0.36, 9.8, 10.4, 10.9], "optB88-vdW": [0.09, 0.35, 9.9, 10.6, 11.1], "RPBE": [-0.15, 0.22, 11.3, 11.7, 12.0], "bonds_at_the_saddle": "Ir–C 2.82 Å", "log10_prefactor": 13.6}, {"step": "Ir(CH2CHCH2)* → Ir(CH2CHCH)* + H*", "rev-vdW-DF2": [0.27, 0.88, 4.0, 5.5, 6.5], "r²SCAN+rVV10": [0.2, 0.84, 4.5, 5.8, 6.8], "optB88-vdW": [0.33, 0.98, 3.0, 4.6, 5.7], "RPBE": [0.59, 1.18, 0.8, 2.8, 4.2], "bonds_at_the_saddle": "C–H 1.45 Å", "log10_prefactor": 13.2}, {"step": "Ir(CH2CHCH)* → Ir* + CH2CHCH*", "rev-vdW-DF2": [0.17, 0.84, 3.4, 4.9, 6.0], "r²SCAN+rVV10": [0.16, 0.88, 3.0, 4.6, 5.7], "optB88-vdW": [0.22, 0.88, 3.0, 4.6, 5.7], "RPBE": [0.46, 1.17, 0.0, 2.1, 3.6], "bonds_at_the_saddle": "Ir–C 2.78 Å", "log10_prefactor": 12.3}, {"step": "CH2CHCH2* → CH2CCH2* + H*", "rev-vdW-DF2": [-0.05, 0.4, 9.6, 10.1, 10.5], "r²SCAN+rVV10": [-0.11, 0.35, 10.1, 10.6, 10.9], "optB88-vdW": [0.02, 0.51, 8.5, 9.2, 9.7], "RPBE": [0.02, 0.49, 8.7, 9.4, 9.8], "bonds_at_the_saddle": "C–H 1.49 Å", "log10_prefactor": 13.6}, {"step": "CH2CCH2* → CH2CCH* + H*", "times": "2", "rev-vdW-DF2": [-0.16, 0.41, 9.6, 10.2, 10.6], "r²SCAN+rVV10": [-0.2, 0.37, 10.0, 10.5, 10.8], "optB88-vdW": [-0.1, 0.5, 8.6, 9.3, 9.8], "RPBE": [-0.1, 0.47, 8.9, 9.6, 10.1], "bonds_at_the_saddle": "C–H 1.45 Å", "log10_prefactor": 13.7}, {"step": "CH2CHCH* → CH2CHC* + H*", "rev-vdW-DF2": [-0.2, 0.31, 10.7, 11.1, 11.4], "r²SCAN+rVV10": [-0.25, 0.27, 11.2, 11.5, 11.8], "optB88-vdW": [-0.16, 0.38, 10.0, 10.6, 11.0], "RPBE": [-0.17, 0.35, 10.4, 10.9, 11.2], "bonds_at_the_saddle": "C–H 1.50 Å", "log10_prefactor": 13.9}, {"step": "CH2CCH* → CH2C* + CH*", "times": "2", "rev-vdW-DF2": [-0.63, 0.81, 4.8, 6.3, 7.3], "r²SCAN+rVV10": [-0.77, 0.75, 5.4, 6.8, 7.7], "optB88-vdW": [-0.58, 0.85, 4.3, 5.9, 7.0], "RPBE": [-0.63, 0.81, 4.8, 6.3, 7.3], "bonds_at_the_saddle": "C–C 2.22 Å", "log10_prefactor": 13.4}, {"step": "CH2CHC* → CHCHC* + H*", "rev-vdW-DF2": [0.11, 0.71, 6.8, 7.9, 8.7], "r²SCAN+rVV10": [0.0, 0.63, 7.6, 8.6, 9.3], "optB88-vdW": [0.18, 0.81, 5.6, 7.0, 7.9], "RPBE": [0.2, 0.8, 5.8, 7.1, 8.0], "bonds_at_the_saddle": "C–H 1.46 Å", "log10_prefactor": 14.1}, {"step": "CH2C* → CHC* + H*", "times": "2", "rev-vdW-DF2": [0.66, 1.44, -0.1, 2.3, 4.0], "r²SCAN+rVV10": [0.58, 1.46, -0.4, 2.0, 3.8], "optB88-vdW": [0.72, 1.5, -0.8, 1.7, 3.5], "RPBE": [0.75, 1.55, -1.3, 1.3, 3.1], "bonds_at_the_saddle": "C–H 1.60 Å", "log10_prefactor": 14.9}, {"step": "CHC* → CH* + C*", "times": "2", "rev-vdW-DF2": [-0.72, 0.72, 5.1, 6.4, 7.3], "r²SCAN+rVV10": [-0.79, 0.73, 5.1, 6.4, 7.3], "optB88-vdW": [-0.68, 0.74, 5.0, 6.3, 7.2], "RPBE": [-0.65, 0.76, 4.8, 6.1, 7.1], "bonds_at_the_saddle": "C–C 2.29 Å", "log10_prefactor": 12.8}, {"step": "C* + H* → CH*", "times": "3", "rev-vdW-DF2": [-0.47, 0.63, 6.5, 7.6, 8.4], "r²SCAN+rVV10": [-0.37, 0.68, 6.0, 7.2, 8.1], "optB88-vdW": [-0.5, 0.66, 6.2, 7.3, 8.2], "RPBE": [-0.54, 0.62, 6.6, 7.7, 8.5], "bonds_at_the_saddle": "C–H 1.53 Å", "log10_prefactor": 13.2}, {"step": "2 CH* → C2H2*", "times": "7/2", "rev-vdW-DF2": [0.63, 1.26, -0.6, 1.8, 3.5], "r²SCAN+rVV10": [0.71, 1.31, -1.2, 1.3, 3.0], "optB88-vdW": [0.56, 1.23, -0.3, 2.0, 3.6], "RPBE": [0.58, 1.23, -0.3, 2.0, 3.6], "bonds_at_the_saddle": "C–C 2.33 Å", "log10_prefactor": 12.9}, {"step": "C2H2* → C2H2(g)", "times": "7/2", "rev-vdW-DF2": [3.06, 3.06, -14.7, -9.2, -5.3], "r²SCAN+rVV10": [3.38, 3.38, -18.1, -12.0, -7.7], "optB88-vdW": [2.89, 2.89, -13.0, -7.7, -4.0], "RPBE": [2.31, 2.31, -6.8, -2.6, 0.3], "log10_prefactor": 17.7}, {"step": "2 H* → H2*", "times": "3", "rev-vdW-DF2": [0.96, 1.01, 4.0, 6.0, 7.3], "r²SCAN+rVV10": [1.18, 1.19, 2.2, 4.4, 6.0], "optB88-vdW": [0.88, 0.95, 4.7, 6.5, 7.8], "RPBE": [0.77, 0.93, 4.9, 6.7, 7.9], "bonds_at_the_saddle": "H–H 0.76 Å", "log10_prefactor": 14.9}, {"step": "H2* → H2(g)", "times": "3", "rev-vdW-DF2": [0.05, 0.05, 11.1, 11.0, 11.0], "r²SCAN+rVV10": [0.06, 0.06, 11.0, 10.9, 10.9], "optB88-vdW": [0.06, 0.06, 11.0, 10.9, 10.9], "RPBE": [-0.02, 0.0, 11.8, 11.6, 11.5], "log10_prefactor": 11.4}, {"step": "Ir* → Ir(s)", "reaction_energy_eV": {"rev-vdW-DF2": -1.83, "r²SCAN+rVV10": -1.93, "optB88-vdW": -1.73, "RPBE": -1.72}}]}, {"dose": "CH3CH(CH3)OH", "sum": "CHCHC* → C2H2(g) + C*", "steps": [{"step": "CHCHC* → CHC* + CH*", "rev-vdW-DF2": [0.0, 1.27, 0.6, 2.9, 4.5], "r²SCAN+rVV10": [-0.08, 1.32, 0.2, 2.5, 4.1], "optB88-vdW": [0.05, 1.3, 0.4, 2.7, 4.3], "RPBE": [0.01, 1.29, 0.5, 2.8, 4.4], "bonds_at_the_saddle": "C–C 2.00 Å", "log10_prefactor": 14.1}, {"step": "CHC* → CH* + C*", "values": "as above"}, {"step": "2 CH* → C2H2*", "values": "as above"}, {"step": "C2H2* → C2H2(g)", "values": "as above"}]}]}, "competing_reactions": {"fastest_steps_of_each_reactant_and_ligand": {"Ir(CH2CHCH2)3*": [{"step": "Ir(CH2CHCH2)3* → Ir(CH2CHCH2)2* + CH2CHCH2*", "values": "as above"}, {"step": "Ir(CH2CHCH2)3* → Ir(CH2CHCH2)2(CH2CCH2)* + H*", "rev-vdW-DF2": [-2.81, 0.48, 9.4, 10.1, 10.7], "r²SCAN+rVV10": [-3.15, 0.42, 10.0, 10.6, 11.1], "optB88-vdW": [-2.63, 0.5, 9.1, 9.9, 10.5], "RPBE": [-1.61, 0.49, 9.2, 10.0, 10.5], "bonds_at_the_saddle": "C–H 1.83 Å", "log10_prefactor": 14.3}, {"step": "Ir(CH2CHCH2)3* → Ir(CH2CHCH2)2(CH2CHCH)* + H*", "rev-vdW-DF2": [-2.65, 0.33, 9.6, 10.1, 10.5], "r²SCAN+rVV10": [-3.02, 0.24, 10.6, 10.9, 11.2], "optB88-vdW": [-2.44, 0.4, 8.8, 9.5, 10.0], "RPBE": [-1.4, 0.85, 4.1, 5.6, 6.6], "bonds_at_the_saddle": "C–H 1.40 Å", "log10_prefactor": 13.0}, {"step": "Ir(CH2CHCH2)3* → Ir(CH2CHCH2)3(g)", "rev-vdW-DF2": [1.47, 1.47, 2.5, 5.2, 7.1], "r²SCAN+rVV10": [1.8, 1.8, -1.0, 2.3, 4.6], "optB88-vdW": [1.54, 1.54, 1.8, 4.6, 6.6], "RPBE": [-0.05, 0.0, 13.0, 13.1, 13.1], "log10_prefactor": 18.1}], "CH3CH(CH3)OH*": [{"step": "CH3CH(CH3)OH* → CH3CH(CH3)OH(g)", "rev-vdW-DF2": [0.86, 0.86, 8.1, 9.6, 10.6], "r²SCAN+rVV10": [1.09, 1.09, 5.7, 7.6, 8.9], "optB88-vdW": [0.91, 0.91, 7.6, 9.1, 10.2], "RPBE": [-0.03, 0.0, 13.0, 13.1, 13.1], "log10_prefactor": 17.2}, {"step": "CH3CH(CH3)OH* → CH3CH(CH3)O* + H*", "rev-vdW-DF2": [0.05, 0.71, 7.0, 8.0, 8.6], "r²SCAN+rVV10": [-0.05, 0.75, 6.6, 7.6, 8.3], "optB88-vdW": [0.05, 0.75, 6.6, 7.6, 8.3], "RPBE": [0.33, 0.9, 5.0, 6.3, 7.2], "bonds_at_the_saddle": "O–H 1.46 Å", "log10_prefactor": 14.2}, {"step": "CH3CH(CH3)OH* → CH3C(CH3)OH* + H*", "rev-vdW-DF2": [-0.17, 0.8, 6.6, 7.8, 8.7], "r²SCAN+rVV10": [-0.3, 0.85, 6.1, 7.4, 8.4], "optB88-vdW": [-0.1, 0.86, 5.9, 7.3, 8.3], "RPBE": [0.25, 0.94, 5.1, 6.6, 7.7], "bonds_at_the_saddle": "C–H 1.86 Å", "log10_prefactor": 14.9}], "CH2CHCH2*": [{"step": "CH2CHCH2* → CH2CCH2* + H*", "values": "as above"}, {"step": "CH2CHCH2* → CH2CHCH* + H*", "rev-vdW-DF2": [-0.1, 0.47, 8.6, 9.2, 9.7], "r²SCAN+rVV10": [-0.18, 0.43, 9.0, 9.6, 10.0], "optB88-vdW": [-0.02, 0.59, 7.3, 8.2, 8.8], "RPBE": [-0.01, 0.57, 7.5, 8.3, 8.9], "bonds_at_the_saddle": "C–H 1.47 Å", "log10_prefactor": 13.3}]}, "the_precursor_alone": {"about": "One dose and purge of the precursor on the clean face at 400 °C, in rev-vdW-DF2's simulation.", "gases_given_off_less_taken_up_per_nm2": {"H2(g)": 6.5, "Ir(CH2CHCH2)3(g)": -1.4, "C2H2(g)": 1.1}, "left_on_each_nm2": {"CHCHC*": 2.8, "C*": 0.86, "CH*": 0.49, "C2*": 0.38, "CHC*": 0.086}, "one_of_its_routes": "Ir(CH2CHCH2)3(g) → Ir(s) + 3 CHCHC* + 9/2 H2(g)", "steps": [{"step": "Ir(CH2CHCH2)3(g) → Ir(CH2CHCH2)3*", "values": "as above"}, {"step": "Ir(CH2CHCH2)3* → Ir(CH2CHCH2)2* + CH2CHCH2*", "values": "as above"}, {"step": "Ir(CH2CHCH2)2* → Ir(CH2CHCH2)(CH2CHCH)* + H*", "rev-vdW-DF2": [-0.34, 0.4, 9.6, 10.1, 10.5], "r²SCAN+rVV10": [-0.47, 0.34, 10.3, 10.7, 11.0], "optB88-vdW": [-0.29, 0.51, 8.4, 9.2, 9.7], "RPBE": [-0.25, 0.5, 8.5, 9.2, 9.8], "bonds_at_the_saddle": "C–H 1.48 Å", "log10_prefactor": 13.7}, {"step": "Ir(CH2CHCH2)(CH2CHCH)* → Ir(CH2CHCH2)* + CH2CHCH*", "rev-vdW-DF2": [0.07, 0.47, 8.6, 9.5, 10.1], "r²SCAN+rVV10": [0.1, 0.56, 7.7, 8.7, 9.5], "optB88-vdW": [0.12, 0.48, 8.5, 9.4, 10.1], "RPBE": [-0.21, 0.3, 10.5, 11.1, 11.5], "bonds_at_the_saddle": "Ir–C 2.75 Å", "log10_prefactor": 13.7}, {"step": "Ir(CH2CHCH2)* → Ir(CH2CHCH)* + H*", "values": "as above"}, {"step": "Ir(CH2CHCH)* → Ir* + CH2CHCH*", "values": "as above"}, {"step": "CH2CHCH2* → CH2CCH2* + H*", "values": "as above"}, {"step": "CH2CCH2* → CH2CCH* + H*", "values": "as above"}, {"step": "CH2CHCH* → CH2CHC* + H*", "times": "2", "values": "as above"}, {"step": "CH2CCH* → CH2C* + CH*", "values": "as above"}, {"step": "CH2CHC* → CHCHC* + H*", "times": "2", "values": "as above"}, {"step": "CH2C* → CHC* + H*", "values": "as above"}, {"step": "CHC* + CH* → CHCHC*", "rev-vdW-DF2": [0.0, 1.27, -0.5, 1.8, 3.4], "r²SCAN+rVV10": [0.08, 1.4, -1.9, 0.7, 2.5], "optB88-vdW": [-0.05, 1.25, -0.3, 2.0, 3.6], "RPBE": [-0.01, 1.27, -0.6, 1.8, 3.4], "bonds_at_the_saddle": "C–C 2.00 Å", "log10_prefactor": 13.0}, {"step": "2 H* → H2*", "times": "9/2", "values": "as above"}, {"step": "H2* → H2(g)", "times": "9/2", "values": "as above"}, {"step": "Ir* → Ir(s)", "values": "as above"}]}, "by_thermodynamics": {"about": "Each reactant's most favourable overall reaction by itself or with the film, whatever its rate, among the calculated solids and this network's gases, by rev-vdW-DF2's free energy at 300 °C.", "Ir(CH2CHCH2)3": {"reaction": "Ir(CH2CHCH2)3(g) → Ir(s) + 21/4 C(s) + 15/4 CH4(g)", "electronic energy, and free energy at 200, 300 and 400 °C with each gas at 1 bar, in eV": {"rev-vdW-DF2": [-5.59, -7.32, -7.64, -7.96], "r²SCAN+rVV10": [-5.74, -7.47, -7.79, -8.11], "optB88-vdW": [-5.63, -7.36, -7.69, -8.0], "RPBE": [-5.03, -6.76, -7.09, -7.4]}, "agreement": "The functionals agree on the sign at 300 °C, where they differ by up to 0.70 eV, or 9% of its mean size."}, "CH3CH(CH3)OH": {"reaction": "CH3CH(CH3)OH(g) → 1/2 C(s) + 1/2 CO2(g) + 2 CH4(g)", "electronic energy, and free energy at 200, 300 and 400 °C with each gas at 1 bar, in eV": {"rev-vdW-DF2": [-0.65, -1.7, -1.89, -2.07], "r²SCAN+rVV10": [-0.63, -1.68, -1.87, -2.05], "optB88-vdW": [-0.7, -1.75, -1.94, -2.12], "RPBE": [-0.94, -1.99, -2.18, -2.36]}, "agreement": "The functionals agree on the sign at 300 °C, where they differ by up to 0.31 eV, or 16% of its mean size."}}, "decomposition_in_the_gas": {"method": "Single points in Gaussian bases in our DFT code, on PBE0-D3(BJ) structures, for the single steps that a search with the learned potential OrbMol-v2 found likeliest. Saddles have transition-state theory's rates, and bonds that break without one a ceiling, from rejoining at every collision. The rates are for 10 Pa of the vapour in 100 Pa of N2, and are forward ones alone, so less is lost where the products rejoin. Surfaces, chains and routes of several steps aren't counted, and can be far faster. Against 5 measured rates of silanes' and aluminium alkyls' eliminations at high pressure, the rates were off by a mean factor of 18.1 in ωB97M-V, 19.8 in PBE0-D3(BJ) and 86.0 in r²SCAN-D4. As free-energy barriers, in ωB97M-V, 8 differences between them of over 0.2 eV (0.68 on average) were 29% off, and 100% had the right sign. So ωB97M-V missed our pass mark (tenfold, with differences under 50% off and 85% right in sign). No transition metal's rate was checked, nor the slowing at low pressure. These rates aren't in the simulation.", "Ir(CH2CHCH2)3": {"no_result": "It isn't given here."}, "CH3CH(CH3)OH": {"fastest_at_400_°C": "CH3CH(CH3)OH → CH3CHCH2 + H2O", "log10 of the calculated channels' forward rate per second at 200, 300 and 400 °C": {"ωB97M-V": [-16.1, -10.9, -7.3], "PBE0-D3(BJ)": [-15.7, -10.5, -6.9], "r²SCAN-D4": [-14.0, -9.2, -5.6], "ωB97M(2)": [-16.6, -11.3, -7.6], "CCSD(T)": [-16.9, -11.6, -7.8]}}}}, "simulated_growth": {"about": "Simulated every 25 °C. Growth is the metal's atoms a nm² in the last cycle, and counts from 0.15. It's unlimited, as in chemical vapour deposition, if it's over 30 or if a dose of the precursor by itself still deposits over a quarter as much after 200 to 1,900 s of it, on the shared steps, which lack any traps or routes that this cycle's add. That deposit may then still be changing, by tenfold or more. What one reactant deposits otherwise is named at about that share, and etching is a net loss of the metal. Such rates assume an endless supply of gas. Self-limited growth needn't be saturated, since the cycle may clear the residues that stop a reactant by itself. A window is where growth is self-limited, the metal's share of the deposit is within 9 at.% of the film's, the precursor doesn't go on depositing with its residues, and no foreign solid is named. One is named only if it's favoured at the end of every dose (in unlimited growth, of the precursor's), among the elements and the incomplete set of compounds, nearly all binary, that were calculated. The face also has to hold over one atom a nm² of each of its foreign elements, even if only in whole ligands, so a solid may be favoured within a window too. Of several, the one that gains most for each of its atoms is named, though another may be more stable. All four functionals put every checked deposition from a halide, a carbonyl or RuO4 too far uphill, by about half of its enthalpy's mean size, so a lack of growth, or etching, may be false even where they agree.", "doubt": "As the precursor lands, a ligand already lets go of much of its hold on the metal, so its binding includes that, and its first barriers aren't those of the whole molecule. Whether a search finds such a form is partly chance, and can make similar precursors' binding differ by over 2 eV. The precursor's carbon has no sink in the model's main runs, so any that stays shuts the face, and limits the growth by assumption. A lack of deposition by the precursor alone, or a window's upper end, is therefore no sign that it's stable. In the other limit, if its carbon can also become graphite with no barrier, which may be too easy, the precursor alone first goes on depositing at 200 °C in rev-vdW-DF2. Only bare C atoms and chains become graphite, so any other fragments can jam the face, and delay that by over 100 K.", "rev-vdW-DF2": {"outcomes": {"50 to 350 °C": "no growth of Ir, with solid C favoured", "375 to 650 °C": "unlimited growth, with solid C favoured"}, "°C": [100, 150, 200, 250, 300, 350, 400], "Ir in a cycle": [0, 0, 0.0095, 0.019, 0.036, 0.097, 0.29], "Ir from the precursor alone, with no sink for its carbon": [0, 0, 0.0084, 0.017, 0.035, 0.084, 0.23], "Ir from the precursor alone, if its residues can form solids, and its carbon graphite, with no barrier": [0, 0, 2.0, 4.4, 37, 570, 6700], "C left in broken ligands by its first dose": [9.0, 12, 12, 12, 12, 11, 10], "at_350_°C_where_the_cycles_give_no_growth": {"left_on_each_nm2": {"CHCHC*": 3.4, "CH*": 0.46, "C*": 0.34, "C2*": 0.13}, "most_limiting_step": "Ir(CH2CHCH2)3* → Ir(CH2CHCH2)2* + CH2CHCH2*, in the dose and purge of Ir(CH2CHCH2)3. Its barrier on the bare face is 0.26 eV. Made ten times faster both ways, it raises the growth a few cycles later from 0.097 to 0.39, the most of 23 tried that pile up no residue. Over the last 20 of 200 more cycles the mean growth is 0.39 with that haste, and 0.097 without."}}, "r²SCAN+rVV10": {"outcomes": {"50 to 275 °C": "no growth of Ir, with solid C favoured", "300 to 650 °C": "unlimited growth, with solid C favoured"}, "°C": [100, 150, 200, 250, 300, 350, 400], "Ir in a cycle": [0, 0, 0.0057, 0.034, 0.21, 0.7, 1.1], "Ir from the precursor alone, with no sink for its carbon": [0.028, 0, 0, 0.026, 0.2, 0.69, 1.1], "Ir from the precursor alone, if its residues can form solids, and its carbon graphite, with no barrier": [0.028, 0, 0, 1.7, 4.9, 49, 570], "C left in broken ligands by its first dose": [8.7, 12, 13, 12, 12, 12, 12], "at_275_°C_where_the_cycles_give_no_growth": {"left_on_each_nm2": {"CHCHC*": 4.0, "CH*": 0.52}, "most_limiting_step": "C2H2* → C2H2(g), in the dose and purge of Ir(CH2CHCH2)3. Its barrier on the bare face is 3.38 eV. Made ten times faster both ways, it raises the growth a few cycles later from 0.068 to 0.19, the most of 21 tried that pile up no residue. Over the last 20 of 200 more cycles the mean growth is 0.19 with that haste, and 0.068 without."}}, "optB88-vdW": {"outcomes": {"50 to 325 °C": "no growth of Ir, with solid C favoured", "350 to 650 °C": "unlimited growth, with solid C favoured"}, "°C": [100, 150, 200, 250, 300, 350, 400], "Ir in a cycle": [0, 0, 0, 0.01, 0.041, 0.19, 0.77], "Ir from the precursor alone, with no sink for its carbon": [0, 0, 0, 0.0094, 0.035, 0.14, 0.59], "Ir from the precursor alone, if its residues can form solids, and its carbon graphite, with no barrier": [0, 0.0062, 0.85, 4.1, 30, 450, 5000], "C left in broken ligands by its first dose": [8.8, 12, 12, 12, 12, 11, 9.3], "at_325_°C_where_the_cycles_give_no_growth": {"left_on_each_nm2": {"CHCHC*": 3.4, "CH*": 0.4, "C*": 0.28}, "most_limiting_step": "C2H2* → C2H2(g), in the dose and purge of Ir(CH2CHCH2)3. Its barrier on the bare face is 2.89 eV. Made ten times faster both ways, it raises the growth a few cycles later from 0.089 to 0.28, the most of 25 tried that pile up no residue. Over the last 20 of 200 more cycles the mean growth is 0.28 with that haste, and 0.089 without."}}, "RPBE": {"outcomes": {"50 to 400 °C": "no growth of Ir", "425 to 650 °C": "no growth of Ir, with solid C favoured"}, "°C": [100, 150, 200, 250, 300, 350, 400], "Ir in a cycle": [0, 0, 0, 0, 0, 0, 0], "Ir from the precursor alone, with no sink for its carbon": [0, 0, 0, 0, 0, 0, 0], "Ir from the precursor alone, if its residues can form solids, and its carbon graphite, with no barrier": [0, 0, 0, 0, 0, 0, 0], "C left in broken ligands by its first dose": [0, 0, 0, 0, 0, 0.0058, 0.012], "at_400_°C_where_the_cycles_give_no_growth": {"left_on_each_nm2": {"C*": 0.96}, "most_limiting_step": "The face is still slowly filling with C, of which the doses remove less than they bring."}}, "rev-vdW-DF2, if every adsorbate crowds every other": {"50 to 325 °C": "no growth of Ir, with solid C favoured", "350 to 650 °C": "unlimited growth, with solid C favoured"}}, "one_simulated_cycle": {"about": "Cycle 3 of rev-vdW-DF2's simulation at 375 °C, on each nm². Only the largest amounts are given.", "doses": [{"dose": "Ir(CH2CHCH2)3", "gases_given_off_less_taken_up": {"C2H2(g)": 0.56, "H2(g)": 0.4, "Ir(CH2CHCH2)3(g)": -0.17}, "left_after_its_purge": {"CHCHC*": 3.2, "CH*": 0.5, "C*": 0.44, "C2*": 0.18, "CHC*": 0.063}}, {"dose": "CH3CH(CH3)OH", "gases_given_off_less_taken_up": {"C2H2(g)": 0.19, "H2(g)": 0.17, "CH3CH(CH3)OH(g)": -0.059, "CH3C(CH3)O(g)": 0.042, "CH3C(CH2)OH(g)": 0.018}, "left_after_its_purge": {"CHCHC*": 2.9, "C*": 0.73, "CH*": 0.47, "C2*": 0.29, "CHC*": 0.069}}]}, "simulated_window_up_to_400_°C": {"rev-vdW-DF2": "none", "r²SCAN+rVV10": "none", "optB88-vdW": "none", "RPBE": "none", "agreement": "No functional has one.", "rev-vdW-DF2, if every adsorbate crowds every other": "none"}}